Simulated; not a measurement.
{"formula": "Hf2ZrNi2Pd2As4", "space_group": "Pm", "property": "band gap", "method": {"name": "HSE06, without phonons or spin–orbit coupling, but for the values that name the coupling", "program": "dft", "known_error": "In our tests HSE06 closed several narrow gaps, of up to 0.3 eV, and an optical one of 0.75 eV. A zero can also be false where the real crystal has a lower symmetry."}, "structure": {"cell": {"a": 6.561, "b": 3.854, "c": 7.388, "beta": 90.92}, "sites": [["Hf", "1a", 0, 0, 0], ["Hf", "1b", 0.4429, 0.5, 0.517], ["Zr", "1a", 0.5122, 0, 0.1304], ["Ni", "1a", 0.5965, 0, 0.7659], ["Ni", "1b", 0.3562, 0.5, 0.877], ["Pd", "1a", 0.1208, 0, 0.3902], ["Pd", "1b", 0.8213, 0.5, 0.2607], ["As", "1a", 0.2236, 0, 0.7145], ["As", "1a", 0.7257, 0, 0.467], ["As", "1b", 0.2253, 0.5, 0.1817], ["As", "1b", 0.7257, 0.5, 0.9139]], "relaxed_in": "r²SCAN", "starting_structure": "a calculated one from the Open Quantum Materials Database"}, "values": {"band_gap_eV": 0.0, "band_gap_with_spin_orbit_eV": 0.0}, "ground_state": {"method": "r²SCAN", "program": "dft", "energy_above_hull_meV_per_atom": 10, "band_gap_eV": 0.0, "band_gap_with_spin_orbit_eV": 0.0, "magnetic_order": "none"}, "notes_on_the_results": {"notes": ["The valence and conduction bands overlap, by at least 0.48 eV.", "When HSE06 is made self-consistent with spin–orbit coupling, any gap is still under 0.05 eV."]}, "run_times": {"this_property": ["HSE06 single point with band energies (11 atoms, 105 k-points, bands at 12 k-points): 1.8 min on 16 vCPUs (Intel Xeon).", "HSE06+SOC single point with band energies (11 atoms, 105 k-points, bands at 3 k-points): 7.0 min on 32 vCPUs (Intel Xeon).", "Together these used 4.2 vCPU-hours."]}}